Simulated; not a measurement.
{"formula": "CaSnO3", "space_group": "Cmcm", "property": "Raman spectrum", "method": {"name": "harmonic modes at Γ, from force constants, Born charges and Raman tensors by perturbation theory in r²SCAN, with Placzek's formula for a powder's areas at 532 nm and 300 K, off resonance", "program": "The DFT code, with our own scripts for the modes, their symmetries and their areas", "known_error": "In our tests on 40 insulators, half of 110 measured Raman lines were met within 1.4%, and nine in ten within 7%; the line of largest area was the one that is measured strongest in 8 of 10 crystals (whose spectra we took from memory), and no efficiency was set against a measured one."}, "notes": ["Strongest means of largest area. Widths aren't calculated, and a narrow line may stand taller.", "Only a few kinds of bond are examined in naming a mode's motion, so it may also stretch others.", "The values leave out spin–orbit coupling.", "The remaining notes are on the crystal's structure and ground state.", "The gap in r²SCAN is typically 20 to 30% too narrow, by our tests."], "values": {"lines_allowed_by_symmetry": 12, "strongest_line_cm-1": 567, "strongest_line_percent_of_area": 70, "strongest_line_efficiency_1e-9_per_cm_per_sr": 210, "total_efficiency_1e-9_per_cm_per_sr": 300, "lines": [{"frequency_cm-1": 151, "symmetry": "B1g", "area_percent_of_strongest": 1, "kinetic_energy_and_motion": "Ca 89%"}, {"frequency_cm-1": 226, "symmetry": "B3g", "area_percent_of_strongest": 5, "kinetic_energy_and_motion": "Ca 89%"}, {"frequency_cm-1": 227, "symmetry": "Ag", "area_percent_of_strongest": 5, "kinetic_energy_and_motion": "Ca 83%, O 17%"}, {"frequency_cm-1": 288, "symmetry": "B3g", "area_percent_of_strongest": 12, "kinetic_energy_and_motion": "O 92%"}, {"frequency_cm-1": 328, "symmetry": "Ag", "area_percent_of_strongest": 5, "kinetic_energy_and_motion": "O 84%, Ca 16%"}, {"frequency_cm-1": 336, "symmetry": "B1g", "area_percent_of_strongest": 8, "kinetic_energy_and_motion": "O 90%"}, {"frequency_cm-1": 382, "symmetry": "B2g", "area_percent_of_strongest": "<1", "kinetic_energy_and_motion": "O 100%; stretches Sn–O"}, {"frequency_cm-1": 388, "symmetry": "B1g", "area_percent_of_strongest": "<1", "kinetic_energy_and_motion": "O 99%; stretches Sn–O"}, {"frequency_cm-1": 456, "symmetry": "Ag", "area_percent_of_strongest": 4, "kinetic_energy_and_motion": "O 99%"}, {"frequency_cm-1": 508, "symmetry": "B3g", "area_percent_of_strongest": "<1", "kinetic_energy_and_motion": "O 99%; stretches Sn–O"}, {"frequency_cm-1": 567, "symmetry": "Ag", "area_percent_of_strongest": 100, "kinetic_energy_and_motion": "O 100%; stretches Sn–O"}, {"frequency_cm-1": 694, "symmetry": "B3g", "area_percent_of_strongest": 2, "kinetic_energy_and_motion": "O 98%; stretches Sn–O"}], "optical_modes_by_where_symmetry_allows_them": {"Raman": "4Ag + 3B1g + B2g + 4B3g", "infrared": "5B1u + 5B2u + 3B3u", "neither Raman nor infrared": "2Au"}, "mean_electronic_permittivity": 3.92}, "structure": {"cell": {"a": 3.124, "b": 10.351, "c": 7.534}, "sites": [["Ca", "4c", 0, 0.2571, 0.25], ["Sn", "4a", 0, 0, 0], ["O", "4c", 0, 0.9218, 0.25], ["O", "8f", 0, 0.3699, 0.5558]], "relaxed_in": "r²SCAN", "starting_structure": "a calculated one from the Open Quantum Materials Database"}, "ground_state": {"method": "r²SCAN", "program": "dft", "energy_above_hull_meV_per_atom": 33, "magnetic_order": "none"}, "notes_on_the_results": {"notes": ["In the vibration at 567 cm⁻¹, with the largest move of an atom taken as 0.1 Å, the first-order changes of length include +0.02 to +0.07 Å for Sn–O (2.05 to 2.10 Å long, and changing most at 2.10) and −0.06 to −0.02 Å for Ca–O (2.31 to 2.58 Å long, and changing most at 2.51).", "For the three strongest lines, the sites with at least 15% of the kinetic energy are: O2 (91%) in the Ag line at 567 cm⁻¹; O2 (87%) in the B3g line at 288 cm⁻¹; O1 (87%) in the B1g line at 336 cm⁻¹. An element's sites are numbered in the structure's order.", "A separate calculation of its harmonic spectrum, by frozen waves, found no imaginary mode at its own wavevectors.", "The remaining notes are on the crystal's structure and ground state.", "The crystal lies 33 meV per atom above another structure of this formula, a measured one (COD 9015404) in space group Pnma."]}, "run_times": {"this_property": ["r²SCAN DFPT Γ-point phonons, permittivity and Born charges with their ground state (10 atoms, 96 k-points, further k-points of its own for the field's response): 16 s on 16 vCPUs (Intel Xeon).", "r²SCAN DFPT Raman tensors and χ⁽²⁾ with their ground state (10 atoms, 50 k-points, 256-point k-mesh for the density and further k-points of its own for the field's response): 73 s on 16 vCPUs (Intel Xeon).", "Together these used 24 vCPU-minutes."]}}